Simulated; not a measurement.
{"formula": "FrBiCdCl6", "space_group": "P312", "property": "refractive index and optical absorption", "method": {"name": "r²SCAN+rVV10 by independent particles, moved to HSE06's gap, without excitons, local fields, phonons or spin–orbit coupling", "program": "dft", "known_error": "In our tests on 54 crystals with direct gaps over 1.2 eV, it missed the refractive index measured below the gap by 3% on average, while Abbe numbers were about a quarter too high, and absorption near the edge was often only half the measured."}, "notes": ["The onsets share the error of HSE06's gap. In our tests on 56 compounds of Tl, Pb or Bi, HSE06 without spin–orbit coupling missed the measured gap by 0.5 eV on average, and was usually too wide.", "The remaining notes are on the crystal's structure and ground state.", "Nearly all the compounds of Fr from which the hull is built are copies of like elements' compounds, so a missing competing phase is likelier than usual.", "Without spin–orbit coupling, the gap in r²SCAN+rVV10 of a compound of Pb, Bi or Po can be far wider than the real one, as it is in PbTe and Bi₂Te₃.", "With spin–orbit coupling a gap in r²SCAN+rVV10 is usually too narrow, so it needn't be nearer the real one than the gap without."], "caution": "Some of these results are doubtful; see the notes after them.", "structure": {"cell": {"a": 6.946, "c": 7.792}, "sites": [["Fr", "1a", 0, 0, 0], ["Bi", "1d", "1/3", "2/3", 0.5], ["Cd", "1f", "2/3", "1/3", 0.5], ["Cl", "6l", 0.3796, 0.0094, 0.6985]], "relaxed_in": "r²SCAN+rVV10", "starting_structure": "a guess, made by putting other elements into another crystal's structure, with its cell estimated from like compounds, by learned potentials and a fit to DFT's volumes"}, "values": {"refractive_index_at_long_wavelengths": 1.78, "electronic_permittivity": 3.18, "refractive_index_at_589_nm": 1.83, "refractive_index_at_589_nm_by_polarisation": {"across c": 1.83, "along c": 1.82}, "birefringence_at_long_wavelengths": 0.013, "birefringence_at_589_nm": 0.016, "abbe_number": 24, "onset_of_direct_absorption_at_1_per_μm_eV": 5.08, "onset_above_band_gap_eV": 0.06, "onset_of_direct_absorption_at_10_per_μm_eV": 5.15, "direct_absorption_at_589_nm_per_μm": 0, "efficiency_of_an_ideal_solar_cell_0.5_μm_thick_by_direct_absorption_percent": 0.0}, "ground_state": {"method": "r²SCAN+rVV10", "program": "dft", "energy_above_hull_meV_per_atom": 40, "magnetic_order": "none"}, "notes_on_the_results": {"notes": ["Every transition is moved up by 0.55 eV, which makes the least direct gap 5.08 eV, as in HSE06. The band gap in HSE06 is 5.03 eV, and without phonons nothing is absorbed between the two.", "The transition across r²SCAN+rVV10's least direct gap, at A, is allowed: its Kane energy 2|p|²/m is 1.51 eV, as a mean over polarisations (0.00 across c and 4.5 along c).", "The polarisations' onsets lie close together: their spread, from where one reaches 1 per μm to where all do, is 0.02 eV.", "Up to 12 eV, the mean ε₂, smoothed by 0.1 eV, has peaks of 6.0 at 5.5 eV, 6.5 at 6.7 eV and 2.0 at 7.6 eV.", "Spin–orbit coupling, which is left out, narrows the least direct gap by 1.17 eV, and may move the onsets by as much."]}, "run_times": {"this_property": ["HSE06 single point with band energies (9 atoms, 3×3×3 k-mesh, bands at 6 k-points): 21 s on 16 vCPUs (AMD EPYC).", "r²SCAN+rVV10 single point with independent-particle optics, 2 runs (9 atoms, 4×4×4 k-mesh): 46 s (1 k-point for the optics, 30 empty bands) and 8.4 min (56 empty bands, k·p interpolation between the k-points) on 4 vCPUs (Intel Xeon).", "Together these used 42 vCPU-minutes."]}}